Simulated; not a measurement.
{"step": "cyclo[C(CHCH3)CHCHCHCH]* → cyclo[C(CHCH2)CHCHCHCH]* + H*", "face": "Rh(111)", "about": "Part of a network of reactions for the thermal atomic layer deposition of Rh on itself. The slab was cut from the crystal at rev-vdW-DF2's lattice (a = 3.811 Å), and is 6.6 Å thick, with its lowest 50% of atoms held. In rev-vdW-DF2's tests of this slab with Cl, CO and an adatom, a finer k-mesh than the energies' moved an energy of adsorption by up to 0.01 eV (0.6%), a wider cell (where the site was the same) by 0.04 eV (2.1%), and more held layers by 0.06 eV (3.0%), where the percentages are of those energies' mean size. The clean slab has no moment in rev-vdW-DF2, but r²SCAN+rVV10 has a magnetic state that is 3 meV an atom lower, which isn't used.", "method": "Plane-wave PAW DFT in our DFT code. rev-vdW-DF2 made the structures and vibrations, from starts that learned potentials proposed, and r²SCAN+rVV10, optB88-vdW and RPBE are single points on those structures. optB88-vdW is close kin to rev-vdW-DF2, so their agreement shows little, and RPBE has no dispersion, so it binds large fragments too weakly. A star marks what is adsorbed. Each fragment is alone in its cell on a clean face, where a film that grows is crowded and rough. Energies are electronic, with no zero-point energy unless they say so. The slab is Rh64, with its lowest 32 atoms held, in a cell of 1.01 nm² by 22.5 Å, with a dipole correction. Its k-mesh is 2×2 shifted for structures and 3×3 shifted for energies, which are extrapolated from a Gaussian smearing of 0.2 eV. Each energy had a search for lower electronic states. rev-vdW-DF2's also tested for a magnet, and the other methods have spin only where it found one. Wavenumbers are with the slab held still, so by the reduced mass the stretch of a bond to one of its atoms is too low, by up to about half where that atom is much the lighter. Reactants and products are each at their lowest found, and apart, from runs that aren't among those timed here. Free molecules and solids were relaxed in rev-vdW-DF2 too, in cells and meshes of their own, and each method has one cutoff for them and the slab. Atoms count as bonded within 1.22 times the sum of their covalent radii plus 0.1 Å, and hollows of different stacking aren't told apart.", "search": "The learned potential PET-MAD began 18 scans and 40 guesses with the bonds half made, and refined the lowest, which it also tried at 24 other places. Another learned potential climbed from 32 copies of the lowest tops. DFT tried 2 of the lowest paths, and a lower one may exist. Moves between sites and conformers are taken to be faster than the step. One calculator jumped between all these structures, which is the likely cause of any warning on its trajectory's energy.", "known_errors": ["Against 15 barriers of small molecules on Ru, Rh, Ir and NiAl, derived from measurements (three are those of functionals that match molecular beams, one of them RPBE), the mean absolute error was 0.41 eV (46% of the mean size) in rev-vdW-DF2, 0.50 (55%) in r²SCAN+rVV10, 0.35 (39%) in optB88-vdW and 0.16 (18%) in RPBE. On average rev-vdW-DF2 put the 7 from the gas 0.56 eV (77%) too low, the 5 splittings on the surface 0.29 eV (31%) too low and the 3 recombinations 0.28 eV (22%) too high. In rev-vdW-DF2, 29 differences between them of over 0.2 eV (0.87 on average) were 58% off, and 86% had the right sign. So rev-vdW-DF2 missed our pass mark (0.2 eV and 25%, with differences under 50% off and 85% right in sign). RPBE met it. Trends between faces are barely tested. No measured case had a halogen, a precursor or a large ligand, or was on Mo or a silicide.", "A random 162 steps were searched again on PET-MAD alone, about three times as hard and from another seed. In rev-vdW-DF2 its top was over 0.1 eV lower (about 14% of a typical barrier) in 24, and that much higher in 11. Only 10 of the lower ones were converged saddles that lead to the products, and those were at most 0.5 eV lower.", "As a test of the program alone, VASP made r²SCAN+rVV10 single points on the same structures for 1099 steps of smaller fragments without spin. Its barriers differed from our DFT code's by a mean 0.004 eV (0.6% of their mean size), and by at most 0.03."], "outcome": "The top is a saddle that was converged on DFT's forces, with a negative curvature along its mode. DFT relaxations from its two sides gave the structures before and after it. Those could stop at 0.05 eV/Å, so either may be a shelf and no true minimum.", "top_above_the_reactants_eV": {"rev-vdW-DF2": 0.6, "r²SCAN+rVV10": 0.57, "optB88-vdW": 0.71, "RPBE": 0.75, "range": "0.18 eV, 27% of their mean size (0.14 eV without RPBE)"}, "top_above_the_free_molecule_eV": {"rev-vdW-DF2": -3.04, "r²SCAN+rVV10": -3.59, "optB88-vdW": -2.78, "RPBE": -0.9, "range": "2.69 eV, 104% of their mean size (0.81 eV without RPBE)", "signs": "agree"}, "reaction_energy_eV": {"rev-vdW-DF2": -0.15, "r²SCAN+rVV10": -0.24, "optB88-vdW": -0.04, "RPBE": 0.04, "range": "0.28 eV, 238% of their mean size (0.20 eV without RPBE)", "signs": "differ, but only by RPBE's"}, "rates": {"about": "By transition-state theory, at kT/h over the highest in free energy of the top and the two sides, with no tunnelling, diffusion or count of equivalent paths. Where two fragments meet, a constant is per site, and is to be multiplied by both coverages. The adsorbate's atoms vibrate harmonically on a rigid slab, with imaginary modes and those under 50 cm⁻¹ raised to that, which understates the entropy of what is loosely bound.", "°C": [200, 300, 400], "forward": {"rev-vdW-DF2_zero_point_change_to_the_top_eV": -0.13, "rev-vdW-DF2_prefactor_over_the_top_at_300_°C_per_s": "2.8e+12", "log10_rate_constant_per_s": {"rev-vdW-DF2": [7.4, 8.3, 9.0], "r²SCAN+rVV10": [7.7, 8.6, 9.2], "optB88-vdW": [6.2, 7.4, 8.2], "RPBE": [5.9, 7.1, 7.9], "range": [1.8, 1.5, 1.3], "range_without_RPBE": [1.5, 1.2, 1.0]}}, "backward": {"rev-vdW-DF2_zero_point_change_to_the_top_eV": -0.01, "rev-vdW-DF2_prefactor_over_the_top_at_300_°C_per_s": "8.5e+12", "log10_rate_constant_per_s": {"rev-vdW-DF2": [5.1, 6.5, 7.5], "r²SCAN+rVV10": [4.4, 5.9, 7.0], "optB88-vdW": [5.0, 6.4, 7.4], "RPBE": [5.5, 6.9, 7.8], "range": [1.1, 1.0, 0.8], "range_without_RPBE": [0.7, 0.6, 0.5]}}, "from_the_gas": {"about": "Of an ideal gas that is trapped at every collision, and then either leaves or takes this step, on 15 sites a nm².", "collisions_per_site_and_s_at_10_Pa": [8400.0, 7600.0, 7100.0], "log10_chance_per_collision": {"rev-vdW-DF2": [0.0, 0.0, 0.0], "r²SCAN+rVV10": [0.0, 0.0, 0.0], "optB88-vdW": [0.0, 0.0, 0.0], "RPBE": [0.0, 0.0, -0.1], "range": [0.0, 0.0, 0.1], "range_without_RPBE": [0.0, 0.0, 0.0]}}}, "in_rev-vdW-DF2": {"apart": {"cyclo[C(CHCH3)CHCHCHCH]*": "C to 1 Rh (×5)", "cyclo[C(CHCH2)CHCHCHCH]*": "C to 1 Rh (×7)", "H*": "H to 3 Rh"}, "along_the_path": {"before": {"eV_against_the_top_on_the_structures_mesh": -0.59, "parting_C1–H3_Å": 1.11, "bonded": "C to 1 Rh (×6)"}, "top": {"eV_against_the_top_on_the_structures_mesh": 0.0, "parting_C1–H3_Å": 1.34, "bonded": "C to 1 Rh (×7); H to 1 Rh"}, "after": {"eV_against_the_top_on_the_structures_mesh": -0.39, "parting_C1–H3_Å": 2.23, "bonded": "C to 1 Rh (×7); H to 3 Rh"}}, "at_the_top": {"bonds_to_the_slab_Å": {"C1–Rh(s)": [2.29], "H3–Rh(s)": [1.79], "C5–Rh(s)": [2.15], "C7–Rh(s)": [2.26], "C8–Rh(s)": [2.17], "C10–Rh(s)": [2.2], "C12–Rh(s)": [2.19], "C14–Rh(s)": [2.11]}, "own_bonds_Å": {"C1–H3": 1.34, "C1–C5": 1.46, "C5–C7": 1.45, "C7–C8": 1.45, "C8–C10": 1.47, "C10–C12": 1.44, "C7–C14": 1.48, "C12–C14": 1.48}, "bader_charge_e": -0.16, "bader_charges_e": {"C1": -0.07, "C5": -0.06, "C7": -0.06, "C8": -0.09, "C10": -0.09, "C12": -0.09, "C14": -0.09}, "work_function_eV": {"clean": 5.43, "with_it": 4.15}, "d_band_centre_of_the_bonded_atoms_when_clean_eV": -1.77, "largest_move_of_a_slab_atom_Å": 0.27, "wavenumbers_cm-1": "409i 105 116 129 226 299 317 349 374 418 440 576 598 615 649 756 765 773 805 854 878 893 924 963 964 1029 1053 1102 1125 1172 1194 1270 1285 1313 1347 1408 1421 1461 2992 3016 3024 3074 3075 3083 3097", "structure_Å": "C1 0.00 0.00 2.48; H2 -0.96 0.19 2.97; H3 -0.19 0.79 1.41; H4 0.82 0.59 2.90; C5 0.29 -1.41 2.22; H6 -0.49 -2.14 2.47; C7 1.64 -1.92 2.13; C8 2.02 -3.31 2.18; H9 1.40 -4.11 2.58; C10 3.49 -3.36 2.21; H11 4.04 -4.21 2.62; C12 3.99 -2.02 2.18; H13 4.97 -1.71 2.57; C14 2.86 -1.08 2.09; H15 2.89 -0.13 2.64; Rh(s) 0.04 -0.56 0.26; Rh(s) 1.46 -2.92 0.11; Rh(s) 4.17 -2.88 0.17; Rh(s) 2.83 -0.52 0.05"}}, "notes": ["No barrier was sought between the gas and its adsorbed state."], "run_times": ["a search for a fragment's poses with the learned potential PET-MAD (79 atoms): 744 s on 16 vCPUs (Intel Xeon).", "a search for a step's saddles with the learned potential PET-MAD (79 atoms): 497 s on 16 vCPUs (AMD EPYC).", "rev-vdW-DF2 search for a saddle and its ends in our DFT code, with the learned potential PET-MAD choosing the steps (79 atoms): 1,001 s on 16 vCPUs (Intel Xeon).", "rev-vdW-DF2 relaxation of a slab in our DFT code (64 atoms): 27 s on 16 vCPUs (AMD EPYC).", "rev-vdW-DF2 single point on a slab in our DFT code, with a search for lower electronic states, 3 runs (64 to 79 atoms): 21 to 895 s each on 16 vCPUs (AMD EPYC, Intel Xeon).", "r²SCAN+rVV10 single point on a slab in our DFT code, with a search for lower electronic states, 2 runs (64 to 79 atoms): 103 to 141 s each on 16 vCPUs (AMD EPYC).", "optB88-vdW single point on a slab in our DFT code, with a search for lower electronic states, 2 runs (64 to 79 atoms): 43 to 46 s each on 16 vCPUs (AMD EPYC).", "RPBE single point on a slab in our DFT code, with a search for lower electronic states, 2 runs (64 to 79 atoms): 26 to 51 s each on 16 vCPUs (AMD EPYC, Intel Xeon).", "searches for saddles and their ends with a learned potential, and not DFT (79 atoms): 13 s on one shared H100.", "rev-vdW-DF2 force constants of an adsorbate by finite differences in our DFT code, 3 runs (79 atoms): 308 to 1,028 s each on 16 vCPUs (AMD EPYC, Intel Xeon)."]}